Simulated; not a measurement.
{"formula": "Cu3PSe3S", "space_group": "Cm", "property": "point defect", "of": {"defect": "interstitial Se"}, "method": {"name": "r²SCAN supercell at one k-point, searched from several starting structures in PBEsol, corrected for its size, and set against HSE06's band edges", "program": "VASP 6.6.1, with our DFT code for the band edges and the permittivity, and pydefect 0.10.1 for the correction"}, "notes": ["Charges from +2 to −2 were calculated, in a supercell of 48 atoms whose images lie 10.1 Å apart. There, at one mean-value k-point, away from Γ, VASP relaxed 45 defect structures with PBEsol, and then, with r²SCAN, the best at each charge that the defect held. A relaxation stops, often at its first step in the second functional, once it is predicted to gain under 4 meV more in the first or 8 meV in the second, and that gain is counted. One that runs out of steps may have up to 50 meV left. The size correction (after Kumagai and Oba) uses a static permittivity of 12.4 to 13.0 by axis, from our DFT code's perturbation theory with r²SCAN. That functional gives this crystal a direct gap of only 0.52 eV, so the permittivity is a rough one, from a coarse k-mesh that avoids the points of high symmetry.", "The remaining notes are on the crystal's structure and ground state.", "r²SCAN puts Cu's and Ag's filled d levels too high, so such a compound's gap is typically 0.6 to 1.1 eV too narrow, and can close."], "caution": "Some of these results are doubtful; see the notes after them.", "structure": {"cell": {"a": 7.631, "b": 7.695, "c": 6.525, "beta": 125.21}, "sites": [["Cu", "2a", 0, 0, 0], ["Cu", "4b", 0.0215, 0.2646, 0.5257], ["P", "2a", 0.5215, 0, 0.0083], ["Se", "2a", 0.1551, 0, 0.7593], ["Se", "4b", 0.1388, 0.2603, 0.2568], ["S", "2a", 0.6315, 0, 0.7748]], "relaxed_in": "r²SCAN", "starting_structure": "a calculated one from the Open Quantum Materials Database"}, "values": {"host_band_gap_eV": 1.13, "stable_charges": [0], "transition_levels": [], "formation_energy_with_fermi_level_at_valence_band_top_eV": {"+2": 2.79, "+1": 2.39, "0": 2.34, "-1": 3.67, "-2": 5.38}, "formation_energy_with_fermi_level_in_mid_gap_eV": 2.34, "growth_for_these_energies": {"favours_the_defect": "most", "chemical_potentials_from_elements_at_0_K_eV": {"Se": 0.0}, "in_equilibrium_with": ["the phases into which the crystal would decompose, in its place", "elemental Se"]}, "opposite_growth": {"chemical_potentials_from_elements_at_0_K_eV": {"Se": -0.25}, "in_equilibrium_with": ["the phases into which the crystal would decompose, in its place", "solid Cu₃PSe₄ from the Materials Project", "solid CuP₂ from the Materials Project", "solid CuSe from our own calculations"], "adds_to_formation_energy_eV": 0.25}}, "ground_state": {"method": "r²SCAN", "program": "our DFT code", "energy_above_hull_meV_per_atom": 11, "magnetic_order": "none"}, "notes_on_the_results": {"notes": ["Aligned by the mean electrostatic potential, HSE06's valence-band top lies 0.55 eV below r²SCAN's, and its conduction-band bottom 0.15 eV above r²SCAN's, whose gap is 0.43 eV with the supercell's settings. Unless it is said below, a deep level stays put while those edges move, so its depth changes by that edge's shift.", "The defect is neutral at every Fermi level, with no level in the gap. No positive state was found to be stable in the gap (though the crossing (+1/0) lies only 0.05 eV inside the valence band). No negative state was found to be stable in the gap (though the crossing (0/−1) lies only 0.20 eV inside the conduction band).", "At a charge of 0, it has 1 S at 2.18 Å and 3 Cu at 2.34 to 2.50 Å, and one S atom has moved 1.4 Å away from it.", "At a charge of +2 it or the atoms near it can rearrange, but the best such structure that was found misses being stable by 0.45 eV where it comes nearest: it has 1 S at 2.17 Å and 3 Cu at 2.32 to 2.43 Å, and one S atom has moved 1.3 Å away from it.", "These energies put the crystal 9 meV per atom above its competing phases of other formulas, which is within the functional's error, so it is taken as level with them, which narrows the chemical potentials' range or fixes them.", "At charges of +2, 0 and −2, eight of the structures began with this Se exchanged with a nearby S. Low-lying results were relaxed at neighbouring charges too. The promising ones were relaxed with r²SCAN too, and were to count only where they lay over 0.05 eV below the best other structure. In VASP's runs with r²SCAN, those led to a lower structure than the rest of the search did, by 0.49 eV at +2, 0.05 eV at 0, 0.36 eV at −1 and 0.11 eV at −2. At +2 and 0 this Se shares a site with one S, 2.17 Å away. At −1 and −2 this Se has taken the place of one S, and lies 0.41 to 0.44 Å from that site. So the defect is there really Se on S's site, with an interstitial S 2.99 to 3.05 Å away. At −1 that S has 1 P at 2.11 Å and 2 Cu at 2.22 Å. No barrier between the forms was calculated, so a higher one may persist, with other levels. At +1 a structure with this Se sharing S's site and one with it as an ordinary interstitial are about equally low, so which of them the defect takes is uncertain. At 0 a structure with this Se sharing S's site and one with it as an ordinary interstitial are about equally low, so which of them the defect takes is uncertain. Once this Se has the site of one S, and that atom lies about 4.0 Å away or more, the two are taken as separate defects, and aren't counted here. Those may together cost less.", "At a charge of +1 and −2, where it isn't stable, the last carriers may be the band's own, which only so small a cell holds near the defect. Only its likeliest places were calculated, so a lower one may have been missed. Only the nearest neighbours are listed, so longer bonds may be left out.", "The remaining notes are on the crystal's structure and ground state.", "The crystal lies 11 meV per atom above another structure of this formula, one from our own calculations in space group Pmn2_1."], "on_the_method": {"known_error": "This sort of defect wasn't checked systematically, but donors' levels deeper than 0.1 eV were 0.4 eV from measured ones on average, and anion vacancies' 0.6 eV; formation energies were 0.5 eV off for Schottky and Frenkel pairs, nearly all in halides, and a like calculation of neutral oxygen vacancies was 0.8 eV off."}}, "run_times": {"this_property": ["Our DFT code, r²SCAN single point (8 atoms, 60 k-points): 7 s on 4 vCPUs (Intel Xeon 6975P-C).", "Our DFT code, HSE06 single point with band energies (8 atoms, 100 k-points, bands at 3 k-points): 86 s on 16 vCPUs (AMD EPYC).", "Our DFT code, r²SCAN single point with band energies (8 atoms, 128 k-points, bands at 4 k-points): 14 s on 4 vCPUs (AMD EPYC).", "Our DFT code, r²SCAN DFPT permittivity and Born charges with their ground state (8 atoms, 60 k-points): 2.8 min on 16 vCPUs (AMD EPYC).", "Our DFT code, r²SCAN DFPT Γ-point phonons with their ground state (8 atoms, 60 k-points): 11 min on 16 vCPUs (AMD EPYC).", "pydefect, finite-size charge corrections, 38 runs: 2 to 4 s each on 4 vCPUs, summing to 1.8 min.", "Its runs, timed or not, include those on the perfect crystal, and any on an element, but not those behind its hull of competing phases."]}}